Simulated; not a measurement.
{"reaction": "SiMe3Et → SiHMe3 + C2H4", "what": "β-Hydride elimination from Et in ethyltrimethylsilane, in the gas", "ligands": {"Me": "methyl", "Et": "ethyl"}, "about": "Each species is calculated as one uncharged molecule in vacuum, in its lowest form found, whatever its form in a real solid, liquid or vapour. Molecules are chosen to fill series, and some have never been made.", "series": ["β-Hydride elimination from Et in MMe3Et, in the gas", "β-Hydride elimination from X in SiMe3X, in the gas", "β-Hydride elimination from Et in SiEtZ3, in the gas"], "method": {"program": "The DFT code, in Gaussian basis sets, with all electrons and scalar relativity (X2C).", "structures": "Shapes, conformers and spins were searched with the learned potential OrbMol-v2. The lowest few of each spin were then relaxed in PBE0-D3(BJ), which also gave the harmonic vibrations. That used x2c-TZVPPall on C and H, and the energies' basis on other atoms.", "energies": "Single points on those structures, each with a search for lower electronic states, in x2c-TZVPPall (quadruple zeta from K on) with added diffuse functions, and with no counterpoise correction. Open shells are unrestricted, and so is a singlet where that lowers it. Each species has the spin that is lowest in ωB97M-V, which is the main method. ωB97M(2) is a double hybrid.", "CCSD(T)": "On restricted Hartree–Fock orbitals, in x2c-TZVPPall, plus MP2's change on going to x2c-QZVPPall with added diffuse functions. Hf to Hg instead have cc-pwCVTZ-PP and cc-pwCVQZ-PP, with core potentials. The valence is correlated, with any shells just under it, and the rest is frozen. It isn't extrapolated to a complete basis.", "thermal_terms": "An ideal gas at 1 bar, of rigid rotors with PBE0-D3(BJ)'s unscaled harmonic vibrations. The entropy of modes under about 100 cm⁻¹ is damped by Grimme's formula. Only one conformer counts, so entropies and free energies of floppy molecules are rough. All the methods share these terms, and the spin–orbit shift.", "charges_and_bond_orders": "Intrinsic charges and spin populations come from the DFT code's own form of intrinsic atomic orbitals, and bond orders are Wiberg–Mayer indices in similar orbitals.", "spin_orbit_coupling": "Only degenerate radicals' first-order lowering is counted, from their PBE0 orbitals, or for a free atom from the DFT code's built-in PBE atom."}, "check_against_measurements": "This kind of step is unchecked, as the check had no such case. On 16 measured enthalpies of reductive elimination (of H2, CH4, SiH4 or a halogen, mostly from groups 13 and 14), ωB97M-V is off by a mean of 11 kJ/mol (3.7%), and passes the marks that were set beforehand.", "check_of_the_search": "Of 139 random reactions that were searched again, with 2.5 times the effort and other random starts, 0 of 263 species and 2 of 32 saddles came out over 4 kJ/mol lower. The largest fall in a barrier was 41 kJ/mol (13%). The reaction enthalpies moved by a mean of 0.1 kJ/mol (0.04%). That leaves out 1 whose repeat hadn't ended.", "products_less_reactants": {"enthalpy_at_298_K_kJ_per_mol": {"ωB97M-V": 129.5, "PBE0-D3(BJ)": 142.0, "r²SCAN-D4": 133.3, "ωB97M(2)": 128.9, "CCSD(T)": 123.8}, "agreement": "The 5 values agree on its sign. They span 18 kJ/mol, or 14% of ωB97M-V's.", "its_parts_kJ_per_mol": {"ωB97M-V electronic energy": 143.9, "spin–orbit shift": 0.0, "PBE0-D3(BJ) zero-point energy": -16.4, "heating to 298 K": 2.0}, "PBE0-D3(BJ)_entropy_at_298_K_J_per_mol_K": 145, "ωB97M-V_Gibbs_energy_at_1_bar_kJ_per_mol": {"298 K": 86, "500 K": 56, "700 K": 26}, "D3(BJ)_dispersion's_part_of_PBE0's_value_kJ_per_mol": 12.3}, "barrier": {"path": "One step, in the reactant's spin, in which a hydrogen moves from the ligand's β carbon to the centre, through a four-membered ring. No other mechanism was searched, and one may be faster.", "search": "It's the lowest found in 16 tries with the learned potential OrbMol-v2, refined in PBE0-D3(BJ). Only the potential's own saddle, which lies close by, was followed downhill to both sides.", "check_against_measurements": "This reaction counts as unchecked, as the check had too few cases like it. A check on 9 measured activation energies (of β-hydride elimination from alkyls of B, Al and Ga, and of the decay of SiH4, Si2H6 and GeH4) missed its marks, as only 5 gave a saddle in PBE0. With ωB97M-V added for such saddles, 9 of the same cases give one, and ωB97M-V is off by a mean of 10 kJ/mol (6.3%), and most on Si2H6, whose saddle lies under its products. Its changes between like molecules are 83% off, and too few are clear for a verdict.", "from_the_separate_reactants_to_the_saddle_without_tunnelling": {"enthalpy_at_298_K_kJ_per_mol": {"ωB97M-V": 377.9, "PBE0-D3(BJ)": 370.1, "r²SCAN-D4": 360.6, "ωB97M(2)": 384.2, "CCSD(T)": 380.8}, "agreement": "The 5 values agree on its sign. They span 24 kJ/mol, or 6% of ωB97M-V's.", "its_parts_kJ_per_mol": {"ωB97M-V electronic energy": 393.1, "spin–orbit shift": 0.0, "PBE0-D3(BJ) zero-point energy": -14.0, "heating to 298 K": -1.2}, "PBE0-D3(BJ)_entropy_at_298_K_J_per_mol_K": -8, "ωB97M-V_Gibbs_energy_at_1_bar_kJ_per_mol": {"298 K": 380, "500 K": 382, "700 K": 384}, "D3(BJ)_dispersion's_part_of_PBE0's_value_kJ_per_mol": -2.1}, "saddle_in_PBE0-D3(BJ)": {"imaginary_wavenumber_cm⁻¹": 684, "breaking": [{"bond": "C–H", "length_Å": 1.68, "order": 0.21}, {"bond": "Si–C", "length_Å": 2.35, "order": 0.26}], "forming": [{"bond": "Si–H", "length_Å": 1.629, "order": 0.43}], "moving_hydrogen's_intrinsic_charge_e": -0.19, "centre's_intrinsic_charge_e": 1.2, "atoms_Å": "Si 0.000 0.000 0.000; C 1.438 -1.211 -0.162; H 2.347 -0.831 0.310; H 1.177 -2.149 0.338; H 1.636 -1.444 -1.209; C 0.507 0.933 1.588; H 1.455 1.444 1.378; H 0.671 0.263 2.434; H -0.223 1.690 1.883; C -0.248 1.429 -1.203; H 0.013 1.133 -2.220; H -1.302 1.722 -1.208; H 0.336 2.306 -0.916; C -2.022 -1.227 0.058; C -1.879 -0.602 1.277; H -0.801 -0.942 -1.060; H -1.795 -2.281 -0.050; H -2.701 -0.831 -0.687; H -2.339 0.358 1.464; H -1.423 -1.113 2.112"}}, "rates": {"method": "Transition-state theory for this one path, with no tunnelling or recrossing. It's capped where the step or its reverse would outrun the collisions of hard spheres 5 Å across. It's the forward rate alone, in the high-pressure limit, so a small molecule at a reactor's pressure can be far slower, and a surface far faster. The rates aren't checked against measurements, and an error of 10 kJ/mol changes one 8-fold at 300 °C. The methods share their entropies, whose error can be tenfold too, and isn't in the spread.", "200 °C": {"log10_of_the_rate_per_s": {"ωB97M-V": -29.2, "PBE0-D3(BJ)": -28.3, "r²SCAN-D4": -27.3, "ωB97M(2)": -29.9, "CCSD(T)": -29.5}, "spread_across_methods_in_powers_of_ten": 2.6, "in_ωB97M-V": {"set_by": "the saddle", "ΔH_kJ_per_mol": 378, "log10_of_the_prefactor_of_exp(−ΔH/RT)_per_s": 12.5}}, "300 °C": {"log10_of_the_rate_per_s": {"ωB97M-V": -21.8, "PBE0-D3(BJ)": -21.1, "r²SCAN-D4": -20.2, "ωB97M(2)": -22.4, "CCSD(T)": -22.1}, "spread_across_methods_in_powers_of_ten": 2.2, "in_ωB97M-V": {"set_by": "the saddle", "ΔH_kJ_per_mol": 378, "log10_of_the_prefactor_of_exp(−ΔH/RT)_per_s": 12.6}}, "400 °C": {"log10_of_the_rate_per_s": {"ωB97M-V": -16.6, "PBE0-D3(BJ)": -16.0, "r²SCAN-D4": -15.3, "ωB97M(2)": -17.1, "CCSD(T)": -16.9}, "spread_across_methods_in_powers_of_ten": 1.8, "in_ωB97M-V": {"set_by": "the saddle", "ΔH_kJ_per_mol": 378, "log10_of_the_prefactor_of_exp(−ΔH/RT)_per_s": 12.7}}}, "species": [{"species": "SiMe3Et", "name": "ethyltrimethylsilane", "formula": "C5H14Si", "spin": "singlet", "starts_relaxed": {"by the learned potential": 24, "by DFT, until clearly higher": 1}, "in_PBE0-D3(BJ)": {"bonds_to_the_centre": [{"ligand": "Me", "count": 3, "distances_Å": {"Si–C": 1.876}, "bond_order": 0.89, "relaxed_force_constant_N_per_m": 281, "ligand's_intrinsic_charge_e": -0.3}, {"ligand": "Et", "count": 1, "distances_Å": {"Si–C": 1.883}, "bond_order": 0.88, "relaxed_force_constant_N_per_m": 275, "ligand's_intrinsic_charge_e": -0.29}], "angles_degrees": {"C–Si–C": [109, 110]}, "centre's_charge_e": {"intrinsic": 1.18, "Bader": 2.84}, "dipole_moment_D": 0.08, "highest_filled_level_eV": -7.8, "orbital_gap_eV": 7.56, "zero_point_energy_kJ_per_mol": 462.2, "entropy_at_298_K_J_per_mol_K": 405, "strongest_harmonic_infrared_bands_[cm⁻¹,km/mol]": [[852, 151], [872, 133], [1271, 88], [3109, 66], [3126, 73]], "atoms_Å": "Si 0.000 0.000 0.000; C 1.334 -1.227 -0.486; H 2.271 -0.713 -0.715; H 1.532 -1.935 0.322; H 1.047 -1.800 -1.370; C 0.561 0.974 1.502; H 1.482 1.523 1.294; H 0.752 0.313 2.351; H -0.198 1.698 1.807; C -0.310 1.176 -1.429; H -0.624 0.639 -2.327; H -1.091 1.899 -1.183; H 0.595 1.735 -1.678; C -2.157 -1.762 -0.718; C -1.587 -0.921 0.420; H -1.448 -2.526 -1.045; H -3.076 -2.275 -0.426; H -2.393 -1.146 -1.590; H -2.328 -0.186 0.752; H -1.390 -1.555 1.292"}}, {"species": "SiHMe3", "name": "trimethylsilane", "formula": "C3H10Si", "spin": "singlet", "starts_relaxed": {"by the learned potential": 16, "by DFT, until clearly higher": 1}, "in_PBE0-D3(BJ)": {"bonds_to_the_centre": [{"ligand": "H", "count": 1, "distances_Å": {"Si–H": 1.493}, "bond_order": 0.92, "relaxed_force_constant_N_per_m": 271, "ligand's_intrinsic_charge_e": -0.16}, {"ligand": "Me", "count": 3, "distances_Å": {"Si–C": 1.873}, "bond_order": 0.91, "relaxed_force_constant_N_per_m": 285, "ligand's_intrinsic_charge_e": -0.29}], "angles_degrees": {"C–Si–C": [110], "C–Si–H": [109]}, "centre's_charge_e": {"intrinsic": 1.03, "Bader": 2.81}, "dipole_moment_D": 0.59, "highest_filled_level_eV": -8.54, "orbital_gap_eV": 8.36, "zero_point_energy_kJ_per_mol": 311.5, "entropy_at_298_K_J_per_mol_K": 331, "strongest_harmonic_infrared_bands_[cm⁻¹,km/mol]": [[868, 61], [911, 317], [1273, 77], [2176, 158], [3130, 58]], "atoms_Å": "Si 0.000 0.000 0.000; H -1.474 -0.203 0.126; C 0.868 -1.176 1.171; H 0.572 -0.993 2.206; H 1.953 -1.056 1.107; H 0.632 -2.216 0.934; C 0.400 1.775 0.447; H 0.096 2.003 1.471; H -0.112 2.474 -0.218; H 1.474 1.962 0.366; C 0.504 -0.354 -1.769; H -0.006 0.313 -2.466; H 1.581 -0.216 -1.899; H 0.263 -1.381 -2.051"}}, {"species": "C2H4", "name": "ethylene", "formula": "C2H4", "smiles": "C=C", "spin": "singlet"}], "run_times": ["search over shapes, conformers and spins, with the learned potential OrbMol-v2, 3 runs (6 to 20 atoms): 14 to 35 s each on 4 vCPUs (AMD EPYC).", "PBE0-D3(BJ) relaxations and vibrations, in the DFT code (20 atoms): 70 s on 8 vCPUs (AMD EPYC).", "single points in four functionals, with PBE0's charges and bond orders, in the DFT code, 2 runs (20 atoms): 73 to 77 s each on 8 vCPUs (AMD EPYC).", "PBE0-D3(BJ) relaxations and vibrations, in the DFT code, 2 runs (6 to 14 atoms): 10 to 23 s each on 4 vCPUs (AMD EPYC).", "single points in four functionals, with PBE0's charges and bond orders, in the DFT code, 2 runs (6 to 14 atoms): 17 to 48 s each on 4 vCPUs (AMD EPYC).", "CCSD(T) in a triple-zeta basis, and MP2 in a quadruple-zeta one, in the DFT code, 3 runs (14 to 20 atoms): 14 to 180 s each on 16 vCPUs (AMD EPYC, Intel Xeon).", "CCSD(T) in a triple-zeta basis, and MP2 in a quadruple-zeta one, in the DFT code (6 atoms): 5 s on 4 vCPUs (AMD EPYC).", "search for the saddle point, with the learned potential OrbMol-v2 (20 atoms): 180 s on 4 vCPUs (AMD EPYC).", "PBE0-D3(BJ) saddle search and vibrations, in the DFT code (20 atoms): 72 s on 8 vCPUs (AMD EPYC)."]}